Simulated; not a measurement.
{"formula": "Na2Ti6O13", "space_group": "C2/m", "property": "the gap in a hybrid made for molecules, with unscreened exchange at long range", "method": {"name": "a long-range corrected hybrid, starting from the crystal as relaxed in r²SCAN", "program": "dft", "settings": {"hybrid": "LC-wPBE"}, "run_in": "LC-ωPBE", "as_run": ["The DFT code calculated the crystal as relaxed in r²SCAN, with no atom moved, in LC-ωPBE, which has no exact exchange at short range and 100% at long range, on PBE."], "in_general": "CAM-B3LYP (Yanai et al., 2004) and LC-ωPBE (Vydrov and Scuseria, 2006) lack a crystal's screening. Spin–orbit coupling and zero-point motion are left out. Allowing for those, in our tests CAM-B3LYP's gaps were 1 to 3 eV too wide in semiconductors and main-group oxides, and LC-ωPBE's 4 to 5, reaching 5 and 7 with partly filled d shells. CAM-B3LYP was within about 1 eV in alkali halides and alkaline-earth fluorides. The DFT code gives the levels and the moments. Our own scripts find the band edges, taking levels between the k-mesh's points from a like hybrid of shorter range."}, "notes": ["The DFT code calculated the crystal as relaxed in r²SCAN, with no atom moved, in LC-ωPBE, which has no exact exchange at short range and 100% at long range, on PBE."], "values": {"band_gap_by_LC-ωPBE_in_eV": 10.04}, "structure": {"cell": {"a": 15.103, "b": 3.727, "c": 9.204, "beta": 98.97}, "sites": [["Na", "4i", 0.4618, 0, 0.2667], ["Ti", "4i", 0.1148, 0, 0.0956], ["Ti", "4i", 0.1655, 0, 0.4356], ["Ti", "4i", 0.227, 0, 0.7696], ["O", "2a", 0, 0, 0], ["O", "4i", 0.0699, 0, 0.2917], ["O", "4i", 0.1262, 0, 0.6141], ["O", "4i", 0.1625, 0, 0.9127], ["O", "4i", 0.2407, 0, 0.2464], ["O", "4i", 0.2974, 0, 0.571], ["O", "4i", 0.3557, 0, 0.8819]], "relaxed_in": "r²SCAN", "starting_structure": "a measured one from the Crystallography Open Database"}, "notes_on_the_results": {"notes": ["Band gap (LC-ωPBE): 10.04 eV, indirect, from Γ to a point near k = (1, 0.33, 0). The least direct gap is 10.10 eV, at a point near k = (1, 0.33, 0). r²SCAN's own gap is 3.46 eV, and direct. Here k is in the reciprocal axes of the conventional cell."]}, "run_times": {"this_calculation": ["LC-ωPBE single point (21 atoms, 25 k-points): 2.1 min on 16 vCPUs (Intel Xeon).", "The DFT code, double-range-separated hybrid single point with band energies (21 atoms, 25 k-points, bands at 11 k-points): 2.3 min on 16 vCPUs (AMD EPYC).", "Together these used 70 vCPU-minutes."]}}